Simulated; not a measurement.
{"formula": "RbSrCo2Br8", "space_group": "P-1", "property": "refractive index and optical absorption", "method": {"name": "r²SCAN+U+rVV10 by independent particles, moved to HSE06's gap, without excitons, local fields, phonons or spin–orbit coupling", "program": "dft", "known_error": "We have no test on magnets, and in our tests on 54 other crystals with direct gaps over 1.2 eV, it missed the refractive index measured below the gap by 3% on average."}, "notes": ["HSE06 can hold up moments and open a false gap in a compound that is really a metal, as many with one d electron or a mixed valence are.", "The onsets share the error of HSE06's gap. In our tests on 44 magnetic insulators of 3d metals, HSE06 missed the measured gap, mostly an edge of absorption, by 0.7 eV on average, and was usually too wide.", "The remaining notes are on the crystal's structure and ground state.", "A non-collinear magnetic order, of which none was calculated, may be lower.", "In our tests on five chlorides and bromides, the gap in r²SCAN with a U was up to 1.5 eV too narrow.", "r²SCAN+U+rVV10 can choose the wrong magnetic order, or give one to a crystal that really has none.", "With a U, an order of the d orbitals can distort a crystal far more than it really does."], "caution": "Some of these results are doubtful; see the notes after them.", "structure": {"cell": {"a": 6.824, "b": 6.885, "c": 10.196, "alpha": 106.46, "beta": 91.78, "gamma": 118.79}, "sites": [["Rb", "1a", 0, 0, 0], ["Sr", "1f", 0.5, 0, 0.5], ["Co", "2i", 0.2294, 0.4906, 0.7561], ["Br", "2i", 0.1029, 0.5175, 0.333], ["Br", "2i", 0.2031, 0.1156, 0.6907], ["Br", "2i", 0.2565, 0.6135, 0.0062], ["Br", "2i", 0.4324, 0.2171, 0.2923]], "relaxed_in": "r²SCAN+U+rVV10 (U = 2.3 eV on Co)", "starting_structure": "a calculated one from the Alexandria database"}, "values": {"refractive_index_at_long_wavelengths": 2.05, "electronic_permittivity": 4.2, "refractive_index_at_589_nm": 1.84, "refractive_index_at_589_nm_by_polarisation": {"at 37° from c": 1.62, "at 11° from b": 1.75, "at 41° from a": 2.13}, "birefringence_at_long_wavelengths": 0.373, "birefringence_at_589_nm": 0.508, "abbe_number": null, "onset_of_direct_absorption_at_1_per_μm_eV": 0.99, "onset_above_band_gap_eV": 0.01, "onset_of_direct_absorption_at_10_per_μm_eV": 1.34, "direct_absorption_at_589_nm_per_μm": 5.9, "efficiency_of_an_ideal_solar_cell_0.5_μm_thick_by_direct_absorption_percent": 30.3}, "ground_state": {"method": "r²SCAN+U+rVV10", "program": "dft", "energy_above_hull_meV_per_atom": 106, "magnetic_order": "antiferromagnetic"}, "notes_on_the_results": {"notes": ["Every transition is moved up by 0.63 eV, which makes the least direct gap 0.99 eV, as in HSE06. That is also its band gap, to within 0.02 eV.", "The transition across r²SCAN+U+rVV10's least direct gap is forbidden or nearly so: its Kane energy 2|p|²/m is under 0.01 eV. No transition at that point up to 3.0 eV higher has a mean Kane energy of 1 eV.", "Some polarisation reaches 1 per μm at 0.99 eV, and at 1.22 eV all of them do, a spread of 0.24 eV. The first polarisation lies at 31° from c and the last at 27° from b, 76° apart.", "Up to 8 eV, the mean ε₂, smoothed by 0.1 eV, has peaks of 2.4 at 1.4 eV, 1.0 at 2.2 eV, 0.62 at 2.8 eV and 1.6 at 4.0 eV.", "Light of 589 nm lies above the direct gap, so the index there is the real part of a complex one, which we haven't tested and which can change fast with the wavelength. The mean index doesn't rise from 656 nm to 486, where it is 1.79 and 1.75, so it has no Abbe number.", "Sunlight (AM1.5G) offers 49.7 mA/cm² above the band gap of 0.97 eV, of which a film 500 nm thick on a mirror, with no reflection at its front, absorbs 48.0. With only the radiative loss of a perfect absorber with that gap, a film's efficiency would be 30.3%. That is as uncertain as the absorption near the edge.", "The shift exceeds the gap that it corrects, so the strength of the absorption near the edge is uncertain. Where that absorption is strong, the index is uncertain too, even at long wavelengths. In a magnet one shift for all transitions is crude, and those within an ion's own shell, which colour many such crystals, are missing.", "The remaining notes are on the crystal's structure and ground state.", "The crystal's relaxation began in space group R-3 with 12 atoms in the primitive cell, and didn't keep that symmetry."]}, "run_times": {"this_property": ["HSE06 single point with band energies, 2 runs (24 atoms, 12 k-points, bands at 6 k-points, spin-polarised): 95 s to 1.7 min each on 32 vCPUs (Intel Xeon).", "PBEsol+U single point, 2 runs (24 atoms, 6 k-points, spin-polarised): 21 to 26 s each on 4 vCPUs (Intel Xeon).", "PBEsol+U search for the lowest filling of the orbitals (24 atoms, 6 k-points, spin-polarised, light settings): 2.2 min on 4 vCPUs (Intel Xeon).", "r²SCAN+U+rVV10 single point with independent-particle optics (24 atoms, 54 k-points, 275 bands, k·p interpolation between the k-points, spin-polarised): 6.8 min on 16 vCPUs (Intel Xeon).", "r²SCAN+U+rVV10 single point with independent-particle optics (24 atoms, 54 k-points, 1 k-point for the optics, 62 empty bands, spin-polarised): 2.5 min on 16 vCPUs (Intel Xeon).", "Together these used 4.4 vCPU-hours."]}}